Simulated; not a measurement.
{"formula": "Ni3VSb2(PO4)6", "space_group": "R3", "property": "band gap", "method": {"name": "HSE06, without phonons or spin–orbit coupling, but for the values that name the coupling", "program": "dft", "known_error": "In our tests on 44 magnetic insulators of 3d metals, HSE06 missed the measured gap, mostly an edge of absorption, by 0.7 eV on average, and was usually too wide."}, "notes": ["Whether the gap is direct is judged in the zone of the magnetic cell, which is twice as large as the crystal's primitive cell and folds its bands.", "HSE06 can hold up moments and open a false gap in a compound that is really a metal, as many with one d electron or a mixed valence are.", "That is with the moments along c, and is only an estimate, since a magnet's band edges may be other states in the two methods.", "The remaining notes are on the crystal's structure and ground state.", "r²SCAN+U can choose the wrong magnetic order, or give one to a crystal that really has none."], "values": {"band_gap_eV": 1.17, "gap_type": "indirect", "least_direct_gap_eV": 1.23, "band_gap_with_spin_orbit_eV": 1.17, "sizes_of_the_largest_moments_within_atomic_spheres_μB": {"Ni": 1.76, "Sb": 0.15, "O": 0.11}}, "structure": {"cell": {"a": 8.561, "c": 21.573}, "sites": [["Ni", "3a", 0, 0, 0], ["Ni", "3a", 0, 0, 0.1989], ["Ni", "3a", 0, 0, 0.4937], ["V", "3a", 0, 0, 0.7036], ["Sb", "3a", 0, 0, 0.3513], ["Sb", "3a", 0, 0, 0.8667], ["P", "9b", 0.0384, 0.6653, 0.7599], ["P", "9b", 0.0486, 0.3778, 0.2635], ["O", "9b", -0.0097, 0.1982, 0.5366], ["O", "9b", 0.0085, 0.1858, 0.6541], ["O", "9b", 0.0139, 0.836, 0.7539], ["O", "9b", 0.0281, 0.811, 0.035], ["O", "9b", 0.0249, 0.1871, 0.2731], ["O", "9b", 0.1344, 0.6874, 0.8203], ["O", "9b", 0.1591, 0.6619, 0.0926], ["O", "9b", 0.1681, 0.4799, 0.5962]], "relaxed_in": "r²SCAN+U (U = 2.4 eV on Ni and 1 eV on V)", "starting_structure": "a calculated one from the Materials Project"}, "ground_state": {"method": "r²SCAN+U", "program": "dft", "energy_above_hull_meV_per_atom": 122, "band_gap_eV": 0.48, "band_gap_with_spin_orbit_eV": 0.48, "magnetic_order": "antiferromagnetic"}, "notes_on_the_results": {"notes": ["Spin–orbit coupling doesn't change the gap in r²SCAN+U on this structure, and so is taken not to change HSE06's."]}, "run_times": {"this_property": ["HSE06 single point with band energies (72 atoms, 4 k-points, bands at 3 k-points, spin-polarised): 2.6 min on 32 vCPUs (Intel Xeon)."]}}